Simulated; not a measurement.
{"formula": "Hf3TiO8", "space_group": "P-1", "property": "surface energy and band edges", "of": {"face": "(0 1 0)", "termination": "2 O, with 2 O at 0.63 Å and 2 Hf at 0.93 Å beneath it as cut"}, "method": {"name": "r²SCAN on a slab, with HSE06 for the band edges that are marked so", "program": "dft", "known_error": "In our tests on ten faces, ionisation energies were on average 0.4 eV off in HSE06 and 0.8 in r²SCAN, and up to 1.1 and 1.7 too low (MgO), and seven faces' affinities 0.3 and 0.4 eV off on average, and up to 0.9 and 1.2; the surface energy is untested."}, "notes": ["The band edges are the crystal's own, and leave out the face's states in the gap.", "The cut breaks 19.4 Hf–O (2.14 to 2.28 Å) and 3.9 Ti–O (2.39 Å) bonds per nm², for the two new faces together.", "The slab is bare and stoichiometric. A learned potential (PET-OMat) chose its cut and starting positions, from which r²SCAN relaxed it, with its middle held. A reconstruction may have been missed.", "The values leave out spin–orbit coupling.", "The remaining notes are on the crystal's structure and ground state.", "In a wide-gap oxide of Ti, V, Nb, Ta, Mo or W, the gap in r²SCAN is typically 0 to 15% below the measured edge of absorption, by our tests."], "values": {"surface_energy_J_per_m2": 1.48, "ionisation_energy_eV": 7.6, "electron_affinity_eV": 4.27, "ionisation_energy_hse06_eV": 8.31, "electron_affinity_hse06_eV": 3.73, "gap_at_face_eV": 3.11, "filled_surface_states_above_valence_top_eV": 0.21, "tensile_surface_stress_averaged_over_directions_N_per_m": 2.7, "outer_atoms_move_out_from_slab_middle_A": {"O": -0.11}}, "structure": {"cell": {"a": 5.044, "b": 5.26, "c": 10.203, "alpha": 90.66, "beta": 90.83, "gamma": 99.17}, "sites": [["Hf", "2i", 0.2154, 0.2859, 0.4804], ["Hf", "2i", 0.2183, 0.2916, 0.9786], ["Hf", "2i", 0.2201, 0.794, 0.7704], ["Ti", "2i", 0.2484, 0.7938, 0.2731], ["O", "2i", 0.0391, 0.0346, 0.6243], ["O", "2i", 0.0505, 0.0217, 0.1219], ["O", "2i", 0.0613, 0.533, 0.6248], ["O", "2i", 0.0633, 0.5293, 0.1342], ["O", "2i", 0.4273, 0.6471, 0.407], ["O", "2i", 0.426, 0.6567, 0.9168], ["O", "2i", 0.4337, 0.137, 0.3383], ["O", "2i", 0.4449, 0.16, 0.8323]], "relaxed_in": "r²SCAN", "starting_structure": "an ordered model of a disordered alloy, made by putting other elements into a structure from the Materials Project or the Crystallography Open Database and relaxing it with the learned potential PET-OMat", "slab": {"atoms": 72, "thickness_A": 15.6, "surface_cell": {"a": 5.04, "b": 10.2, "gamma": 89.2}}}, "ground_state": {"method": "r²SCAN", "program": "dft", "energy_above_hull_meV_per_atom": 27, "magnetic_order": "none"}, "notes_on_the_results": {"notes": ["Another cut of this face gives 1.53 J/m²."]}, "run_times": {"this_property": ["The learned potential PET-OMat, first guess at the structure, which DFT may not use (24 atoms): 12 s on 4 vCPUs (AMD EPYC).", "The learned potential PET-OMat, screening and relaxations of candidate slabs, 4 runs: from 2.0 min (at most 128 atoms, 1 face) to 7.8 min (at most 128 atoms, 18 faces) on 16 vCPUs, summing to 17 min.", "r²SCAN relaxation in a fixed cell, 8 runs (cell with vacuum): from 29 s (48 atoms, 8 k-points, 6 steps) to 2.3 min (144 atoms, 6 k-points, 7 steps) on 16 vCPUs (AMD EPYC), summing to 9.1 min.", "r²SCAN single point, 14 runs: from 7 s (24 atoms, 48 k-points) to 79 s (144 atoms, 6 k-points, cell with vacuum) on 16 vCPUs, summing to 6.3 min.", "r²SCAN single point (24 atoms, 40 k-points): 19 s on 4 vCPUs (AMD EPYC).", "r²SCAN single point with band energies, 4 runs (cell with vacuum): from 59 s (72 atoms, 8 k-points, bands at 22 k-points) to 2.5 min (120 atoms, 8 k-points, bands at 22 k-points) on 16 vCPUs (AMD EPYC), summing to 7.0 min.", "r²SCAN single point with band energies, 2 runs (24 atoms, bands at 1 k-point): 14 s (18 k-points) and 18 s (32 k-points) on 4 vCPUs (AMD EPYC).", "HSE06 single point with band energies (24 atoms, 18 k-points, bands at 1 k-point): 20 s on 16 vCPUs (AMD EPYC).", "HSE06 single point (96 atoms, 2 k-points, cell with vacuum): 63 min on 32 vCPUs (AMD EPYC).", "HSE06 single point, 3 runs (cell with vacuum): from 20 min (48 atoms, 6 k-points) to 2.5 h (72 atoms, 3 k-points) on 16 vCPUs, summing to 3.2 h.", "Together these used 96 vCPU-hours.", "These runs were for 4 cuts of its faces together."]}}